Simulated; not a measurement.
{"material": "amorphous Hf₅₆Al₃₅Si₉ oxide", "nominal_atomic_percent": {"Al": 12.39, "Hf": 19.82, "O": 64.6, "Si": 3.19}, "how_its_cells_were_made": "The learned potential PET-MAD-S 1.6 cooled 6 melts of about 98 atoms (starting temperature 4100 to 4400 K) at 91 to 97 K/ps, with its pressure corrected to DFT's, to 45% of their starting temperature, and then to 300 K in a few ps. VASP, in r²SCAN+rVV10 without spin, then relaxed each glass's atoms and volume at 0 K. Springs kept the hot anions from pairing. So fast a quench leaves more disorder than a real glass has, and the composition may really crystallise or unmix.", "cells": 6, "density": {"method": "The volume that VASP's r²SCAN+rVV10 gave after the learned potential's quench.", "known_error": "It was 4% from the measured density (root mean square) in 45 oxide glasses and dense films.", "g_per_cm3": 6.97}, "thermal_conductivity": {"method": "Calculated by the harmonic theory of Allen and Feldman, in r²SCAN+rVV10 without spin, by our plane-wave PAW DFT code. That relaxed each cell's atoms again at its volume, to 0.003 eV/Å, and found its force constants by perturbation theory, at 500 eV and Γ. They were interpolated to 4×4×4 wavevectors, with the long-ranged forces of the Born charges. A mode's diffusivity sums its couplings to the others by the heat flux, and we gave that sum's delta function a Gaussian's standard deviation of 1.3 to 1.4 meV, which is four spacings of the lower half of the modes. The modes have Bose–Einstein statistics, and the structure is frozen at every temperature. Anharmonicity, the long free paths of sound waves, any electrons' heat and a film's interfaces are left out.", "known_error": "It usually reads low, and it failed its check on films. For about 55 bulk oxide glasses at room temperature, it gave a median 0.8 of the measured value, and 0.65 to 1.1 for eight in ten. About a quarter of those were measured as diffusivities, which we multiplied by our own heat capacities. For 19 oxide and nitride films the median was 0.8 too, but that range was 0.5 to 1.6, and it predicted the changes between one laboratory's films no better than assuming none. In–Zn and In–Ga–Zn oxides read 0.45 to 0.75, and no oxide of Hf or Zr could be checked. Other temperatures are nearly unchecked, and the cold values can be much lower still, as Si₃N₄'s was at 100 K.", "numerical_tests": "In tests on three to fourteen oxide cells each, other k-points, a higher cutoff or HSE06 moved the value at 300 K by under 2%. Twice the atoms moved Al₂O₃'s by 2%, and SiO₂'s by −1 ± 8%. VASP's force constants, with our own sum, agreed within 3% in two cells.", "at_300_k_w_per_m_k": 0.802, "its_standard_error_over_the_cells": 0.01, "by_cell_at_300_k_w_per_m_k": {"1": 0.825, "2": 0.765, "3": 0.775, "4": 0.844, "5": 0.791, "6": 0.81}, "thermal_diffusivity_at_300_k_mm2_per_s": 0.327, "by_temperature_w_per_m_k": {"100 K": 0.352, "150 K": 0.509, "200 K": 0.635, "250 K": 0.731, "300 K": 0.802, "400 K": 0.894, "500 K": 0.947, "600 K": 0.98}}, "minimum_thermal_conductivity": {"method": "Cahill and Pohl's formula, for comparison, with the speeds of sound from Voigt's averages of VASP's r²SCAN+rVV10 elastic constants. For those a learned potential proposed how the ions follow a strain.", "known_error": "For about 75 oxides and nitrides, the value at 300 K was a median 1.0 times the measured one, and 0.7 to 1.6 for eight in ten. Such cells' Young's moduli average about a fifth under the measured ones, so the speeds are probably a tenth low.", "longitudinal_and_transverse_speeds_km_per_s": [5.09, 2.71], "at_300_k_w_per_m_k": 0.99, "at_high_temperature_w_per_m_k": 1.1}, "thermodynamics": {"method": "Our harmonic sums over the same r²SCAN+rVV10 modes of our DFT code, at constant volume.", "known_error": "They weren't checked against measurements. They leave out anharmonicity, expansion, the glass transition and the configurational entropy.", "heat_capacity_j_per_g_k": {"100 K": 0.132, "150 K": 0.206, "200 K": 0.267, "250 K": 0.315, "300 K": 0.352, "400 K": 0.402, "500 K": 0.431, "600 K": 0.449}, "vibrational_entropy_at_300_k_j_per_k_and_mole_of_atoms": 17.5, "zero_point_energy_mev_per_atom": 78.3}, "vibrations": {"method": "Our sums over the same harmonic r²SCAN+rVV10 modes and Allen–Feldman diffusivities of our DFT code, with the cells pooled. A participation ratio is 1 where all atoms share a mode's energy equally.", "known_error": "They weren't checked against measurements. In four cells of various glasses, VASP's wavenumbers agreed within about 5 cm⁻¹ (root mean square). So small a cell describes the lowest band poorly, and overstates a localised mode's participation ratio.", "columns": ["per cent of the modes", "their mean diffusivity in mm²/s", "per cent of the conductivity at 300 K", "their mean participation ratio at Γ", "per cent of the infrared intensity at Γ, by the Born charges of every cell"], "by_wavenumber_per_cm": {"0 to 100": [7.7, 0.541, 17.9, 0.18, 0.7], "100 to 200": [15.3, 0.337, 21.4, 0.27, 4.0], "200 to 300": [14.0, 0.301, 16.3, 0.38, 9.6], "300 to 400": [13.7, 0.306, 14.4, 0.39, 16.0], "400 to 500": [13.5, 0.301, 12.1, 0.37, 19.1], "500 to 600": [11.7, 0.278, 8.2, 0.33, 16.8], "600 to 700": [8.6, 0.292, 5.1, 0.29, 13.0], "700 to 800": [7.3, 0.252, 3.0, 0.22, 7.9], "800 to 900": [4.9, 0.196, 1.2, 0.15, 6.1], "900 to 1000": [2.2, 0.1, 0.2, 0.06, 3.3], "1000 to 1100": [0.9, 0.091, 0.1, 0.03, 2.2], "1100 to 1200": [0.3, 0.037, 0.0, 0.02, 1.1]}}, "dielectric_response": {"method": "Perturbation theory in r²SCAN+rVV10 by our DFT code, on a shifted 2×2×2 mesh, with the ions' part from the harmonic modes at Γ. One soft mode can dominate that part in a cell, so these are medians over every cell.", "known_error": "These weren't themselves checked against measurements. In 356 oxide cells both constants were a median 2% above those of a method in VASP, whose static constant erred by about 25% against measured oxides. That one was 1.6 to 1.8 times too high for five of nine films with much La or Zr, and only 0.4 to 0.6 of the four highest measured constants, those of Nb₂O₅, SrTa₂O₆, LaLuO₃ and a bismuth borate.", "electronic_dielectric_constant": 3.66, "static_dielectric_constant": 14.3, "mean_born_charges_e": {"Al": 2.98, "Hf": 4.77, "O": -2.2, "Si": 3.47}}, "run_times": ["r²SCAN+rVV10 relaxation, perturbation theory with a field and Allen–Feldman sums in our DFT code, 6 runs (96 to 99 atoms): 510 to 677 s each on 16 vCPUs (AMD EPYC)."]}